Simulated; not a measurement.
{"formula": "Am3NbO6", "space_group": "P2_1/c", "property": "effective masses", "method": {"name": "r²SCAN without spin–orbit coupling or phonons, as the bare bands' conductivity masses, averaged over each edge's carriers at 300 K", "program": "The DFT code and BoltzTraP2 26.3.1"}, "notes": ["A carrier's mass is the harmonic mean over directions.", "The distance to the next band is the least at one k-point, among the states within 0.1 eV of the edge.", "The moments are held in their order, which a real crystal may have lost at 300 K. Another order, even of nearly the same energy, can halve or double a heavy mass.", "Values are capped at 50 mₑ. A heavier mass is only rough, and the interpolation's noise can make it far too light.", "In reality an actinide's 5f bands are much changed by spin–orbit coupling and by correlation, which are left out, so the figures for any edge that is made of them are only a rough guide.", "The remaining notes are on the crystal's structure and ground state.", "Nearly all the compounds of Am from which the hull is built are copies of like elements' compounds, so a missing competing phase is likelier than usual.", "A partly filled 5f shell has several states in r²SCAN, and a calculation can end in one that is up to 0.1 eV per atom above the lowest, with another gap and another ranking of the magnetic orders. In our tests against measurement, r²SCAN bound trivalent americium too weakly, by about 0.8 eV for each Am atom, and tetravalent by 0.4. So it can make americium divalent where it really isn't.", "The ground state's moments on americium are the spins alone, without the orbital moments that spin–orbit coupling brings. In trivalent americium, the usual kind, the orbital moment cancels the spin, so americium may really have no moment.", "r²SCAN puts the filled 5f levels of americium too high and the empty ones too low, so the real gap may be much wider than r²SCAN's, as it was by 1.5 to 2 eV in our tests of three dioxides.", "The ground state's band edges weren't searched for again with spin–orbit coupling, so its gap with that may be too wide. The ground state's two gaps alone don't show whether spin–orbit coupling has inverted the bands.", "With spin–orbit coupling a gap in r²SCAN is usually too narrow, unless the bands are inverted, so it needn't be nearer the real one than the gap without.", "r²SCAN can choose the wrong magnetic order, or give one to a crystal that really has none."], "caution": "Some of these results are doubtful; see the notes after them.", "structure": {"cell": {"a": 5.812, "b": 5.98, "c": 10.072, "beta": 124.21}, "sites": [["Am", "2a", 0, 0, 0], ["Am", "4e", 0.2713, 0.0578, 0.7497], ["Nb", "2d", 0.5, 0, 0.5], ["O", "4e", 0.1549, 0.0405, 0.2751], ["O", "4e", 0.2877, 0.6853, 0.0634], ["O", "4e", 0.3946, 0.2215, 0.0682]], "relaxed_in": "r²SCAN", "starting_structure": "a guess, made by putting other elements into another crystal's structure, with its cell estimated from like compounds, by learned potentials and a fit to DFT's volumes"}, "values": {"electron_mass_mₑ": 30, "electron_masses_by_direction_mₑ": {"along c": 19, "along b": 23, "normal to the bc plane": "over 50"}, "electron_density_of_states_mass_mₑ": 17, "effective_density_of_conduction_states_at_300_K_per_cm3": 1.8e+21, "distance_to_the_next_conduction_band_of_its_spin_eV": 0.0, "hole_mass_mₑ": 14, "hole_masses_by_direction_mₑ": {"along c": 6.1, "along b": 20, "normal to the bc plane": "over 50"}, "hole_density_of_states_mass_mₑ": 17, "effective_density_of_valence_states_at_300_K_per_cm3": 1.8e+21, "distance_to_the_next_valence_band_of_its_spin_eV": 0.0}, "ground_state": {"method": "r²SCAN", "program": "dft", "energy_above_hull_meV_per_atom": 11, "magnetic_order": "antiferromagnetic"}, "notes_on_the_results": {"notes": ["Spin–orbit coupling, which is left out, takes much of r²SCAN's gap, so the real masses may be far from these, and even several times lighter.", "Electrons: 18.8 mₑ along c, 22.6 along b and 570 normal to the bc plane, with a harmonic mean of 30.2. Their density-of-states mass, with all bands and valleys, is 17.1 mₑ. At the edge's own wavevector, the next band of its spin lies 0.03 eV higher. Among the states within 0.1 eV of the edge, that vertical distance falls to zero.", "Holes: 6.09 mₑ along c, 19.6 along b and 760 normal to the bc plane, with a harmonic mean of 13.9. Their density-of-states mass, with all bands and valleys, is 17.0 mₑ. At the edge's own wavevector, the next band of its spin lies 0.05 eV lower. Among the states within 0.1 eV of the edge, that vertical distance falls to zero.", "The gap of these bands, 0.27 eV, is well under HSE06's, 1.04, so their edges may be other states than the real ones, or have other shapes.", "The magnetic cell is twice as large as the crystal's primitive cell. That folds the bands, so the next band can be the same one, brought from another wavevector."], "on_the_method": {"known_error": "We have no test on magnets or on bands as narrow as its electrons' and holes', whose masses depend strongly on the functional, and whose real carriers often hop as small polarons."}}, "run_times": {"this_property": ["r²SCAN single point with band energies, 7 runs (40 atoms, 72 k-points, spin-polarised): from 3.9 min (bands at 1 k-point) to 16 min (bands at 160 k-points) on 16 vCPUs (Intel Xeon), summing to 74 min.", "BoltzTraP2, band interpolation and Boltzmann transport (40 atoms, 64 bands, 200 irreducible k-points): 9 s on 4 vCPUs (Intel Xeon).", "Together these used 20 vCPU-hours."]}}